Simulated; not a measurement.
{"formula": "MgCo4O8", "space_group": "C2/m", "property": "electric field gradients and quadrupole couplings", "method": {"name": "r²SCAN+U (U = 2.3 eV on Co)", "program": "dft", "known_error": "In our tests on 74 crystals, none a known magnet or with a U, 83 quadrupole couplings lay typically 10% from the measured ones, but small ones can be far off, and in four salts with nearly degenerate d orbitals Fe's Mössbauer splittings were mostly 1.6 to 3 times too large."}, "notes": ["The gradients are for atoms at rest. Vzz is the tensor's principal value of largest size. A coupling is the size of eQVzz/h, for the isotope's tabulated quadrupole moment Q (Stone, IAEA, INDC(NDS)-0833, 2021). A site's number counts its element's sites in the structure's order.", "The remaining notes are on the crystal's structure and ground state.", "In our tests on oxides, the gap in r²SCAN with a U missed measured ones by 0.5 eV on average, and was about as often too wide as too narrow.", "r²SCAN+U can choose the wrong magnetic order, or give one to a crystal that really has none."], "caution": "Some of these results are doubtful; see the notes after them.", "structure": {"cell": {"a": 9.862, "b": 5.681, "c": 5.585, "beta": 126.13}, "sites": [["Mg", "2a", 0, 0, 0], ["Co", "2b", 0, 0.5, 0], ["Co", "2d", 0, 0.5, 0.5], ["Co", "4e", 0.25, 0.25, 0], ["O", "4i", 0.2581, 0, 0.2317], ["O", "4i", 0.261, 0, 0.7949], ["O", "8j", 0.0164, 0.271, 0.7706]], "relaxed_in": "r²SCAN+U (U = 2.3 eV on Co)", "starting_structure": "a calculated one from the Materials Project"}, "values": {"sites": {"Mg": {"Vzz_1e21_V_per_m2": 0.27, "asymmetry": 0.36, "isotope": "25Mg", "quadrupole_coupling_size_MHz": 1.28, "highest_NQR_line_MHz": 0.375}, "Co1": {"Vzz_1e21_V_per_m2": 2.21, "asymmetry": 0.82, "isotope": "59Co", "quadrupole_coupling_size_MHz": 22.5, "highest_NQR_line_MHz": 4.46}, "Co2": {"Vzz_1e21_V_per_m2": -1.36, "asymmetry": 0.36, "Vzz_axis": "at 45° to its shortest bond (to O)", "isotope": "59Co", "quadrupole_coupling_size_MHz": 13.8, "highest_NQR_line_MHz": 2.92}, "Co3": {"Vzz_1e21_V_per_m2": -14.0, "asymmetry": 0.73, "Vzz_axis": "at 74° to its shortest bond (to O)", "isotope": "59Co", "quadrupole_coupling_size_MHz": 142, "highest_NQR_line_MHz": 28.7}, "O1": {"Vzz_1e21_V_per_m2": -3.8, "asymmetry": 0.53, "isotope": "17O", "quadrupole_coupling_size_MHz": 2.36, "highest_NQR_line_MHz": 0.673}, "O2": {"Vzz_1e21_V_per_m2": -3.76, "asymmetry": 0.75, "isotope": "17O", "quadrupole_coupling_size_MHz": 2.33, "highest_NQR_line_MHz": 0.641}, "O3": {"Vzz_1e21_V_per_m2": -4.39, "asymmetry": 0.73, "isotope": "17O", "quadrupole_coupling_size_MHz": 2.72, "highest_NQR_line_MHz": 0.752}}}, "ground_state": {"method": "r²SCAN+U", "program": "dft", "energy_above_hull_meV_per_atom": 113, "magnetic_order": "antiferromagnetic"}, "notes_on_the_results": {"notes": ["By Löwdin's projections, Co1's d orbitals hold 7.30 electrons, and dxy + dx²−y² − (dxz + dyz)/2 − dz² is +0.11, with z along the axis of Vzz; Co2's d orbitals hold 7.21 electrons, and dxy + dx²−y² − (dxz + dyz)/2 − dz² is +0.02, with z along the axis of Vzz; Co3's d orbitals hold 7.09 electrons, and dxy + dx²−y² − (dxz + dyz)/2 − dz² is −0.50, with z along the axis of Vzz. These counts move charge from anions to cations, so they compare only between sites with like neighbours, and to about 0.03 electron. A positive imbalance makes Vzz more positive, but uneven p orbitals, which aren't counted, often outweigh it.", "The gradients are those of the magnetic state, whose order, uneven filling of the orbitals or slight distortion can give a site a gradient or an asymmetry that the structure's symmetry forbids. Where it makes a site's atoms differ, the largest is given. Vzz runs from +2.14 to +2.21 at Co1. An NQR line leaves out the hyperfine field of that order, which would split it.", "Where the asymmetry is near 1, Vzz's sign and axis say little.", "The remaining notes are on the crystal's structure and ground state.", "The crystal's structure is within 0.1 Å of space group R-3m.", "Another structure of this formula, one from the Materials Project in space group C2, lies 19 meV per atom below the crystal.", "The electrons with a U may settle in several states, and this is the lowest that a search found in this cell."]}, "run_times": {"this_property": ["r²SCAN+U single point with electric field gradients (26 atoms, 180 k-points, spin-polarised): 3.5 min on 16 vCPUs (Intel Xeon).", "r²SCAN+U single point (26 atoms, 180 k-points, spin-polarised): 2.5 min on 16 vCPUs (AMD EPYC).", "Together these used 97 vCPU-minutes."]}}